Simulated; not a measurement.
{"material": "amorphous Si₀.₆Ca₀.₄O₁.₆ on GaP", "family": "amorphous insulators on silicon, germanium and other cubic channels", "design": {"channel": "GaP", "host": "Si", "guest": "Ca", "share": 0.4, "nitrogen": 0}, "what": "one periodic stack of amorphous Si₀.₆Ca₀.₄O₁.₆ and GaP(001), with two interfaces", "formula": "Ca20Ga48O92P40Si30", "method": "A stack is periodic, with two abrupt interfaces on GaP(001), and has no native oxide, interlayer, hydrogen or fixed charge. Both of the channel's faces end in Ga. The insulator has just enough extra anions to take the electrons of the faces' cut bonds. The insulator was melted and quenched between the faces by the learned potential PET-MAD, with every mass set to 25 u, under restraints that keep the channel whole, its back bonds free of anions, the anions apart and the film unpolarised. Then r²SCAN relaxed it for up to about eight steps at one k-point, with the channel's inner planes held, and lined up the two sides by the potentials at their atoms. The insulator's edges are medians over 6 cells of the glass alone, which PET-MAD quenched and r²SCAN relaxed. They are from PBE0 with 1/ε∞ of exact exchange, in one snapshot of PET-MAD's zero-point and 300 K vibrations. The channel's edges are HSE06's at r²SCAN's lattice, with the valence edge raised as spin–orbit coupling raises r²SCAN's. The code is our DFT code, but for the channel's lattice and spin–orbit shift and the glass's ε∞, which are VASP's.", "check_against_measurements": {"summary": "This method failed its check, against internal photoemission from one group on 12 channels and photoemission from seven groups on silicon. Between channels, a change in the insulator's conduction edge over the channel's valence edge was 0.68 eV off (root mean square), where 0.5 was allowed and predicting no change gives 0.70. A change of insulator was 0.69 eV off for electrons, against 0.64, and 0.87 for holes, against 0.92. Without silica, both were about twice as far off as predicting no change. Against internal photoemission, the conduction edges of insulators other than silica lay 0.5 eV too low on silicon, on average, and 0.5 eV too high on germanium. Barriers for holes were 0.7 eV too high on average, and Al₂O₃'s and HfO₂'s on silicon 0.9 to 2.3 eV too high. Nine of the alloy channels weren't compared, SiGe among them. The channel's gap, which the barrier for electrons subtracts, is unchecked, as are the density, the permittivity and the bonds.", "properties": {}}, "caveats": ["The potential feels no long-range field, and it sets where the ions near the interface end up, and so the interface's dipole. Melting eight pairs again in r²SCAN moved their mean barriers by up to 0.7 eV, and the standard errors leave that out.", "A stack has a gap if r²SCAN gives it over 0.3 eV at its one k-point. The others are averaged in, and the mean is unsound if they are the majority.", "By our own rule, a cell is partly crystallised if its cations' strongest Bragg peak is over half a perfect crystal's. Glassy ones have 0.15 to 0.4 of it, and some lie between.", "The hybrid's gaps of these glasses can miss those of real films by about 2 eV either way. Silica's is 9.9 eV against a measured 8.9 (Afanas'ev and Stesmans, 2000)."], "this_stack": {"electron_barrier_ev": 2.266, "hole_barrier_ev": 3.381, "r2scan_gap_at_one_k_point_ev": 2.278}, "mean_of_all_stacks": {"electron_barrier_ev": 2.4, "hole_barrier_ev": 3.248, "percent_with_a_gap": 100.0}, "partly_crystallised": false, "strongest_bragg_peak_of_the_cations": 0.22, "mean_atom_of_the_channel_faces": {"bonds_to_insulator_anions": 1.938, "bonds_to_insulator_cations": 0.062, "bonds_along_the_face": 0.0, "share_with_under_four_bonds": 0.062}, "largest_force_left_ev_angstrom": 0.056, "quench_ps": 14.1, "structure_from_learned_potential": {"lattice_angstrom": [[10.9, 0.0, 0.0], [0.0, 10.9, 0.0], [0.0, 0.0, 33.692]], "sites_fractional": [["Ga", 0.0282, 0.0311, 0.4034], ["Ga", 0.2413, 0.2377, 0.4026], ["Ga", 0.0045, 0.4982, 0.4008], ["Ga", 0.2085, 0.7241, 0.4046], ["Ga", 0.4901, 0.9838, 0.3989], ["Ga", 0.8015, 0.2784, 0.4198], ["Ga", 0.5147, 0.5123, 0.4015], ["Ga", 0.7444, 0.7563, 0.4048], ["P", 0.134, 0.3766, 0.3619], ["P", 0.3702, 0.1192, 0.3616], ["P", 0.1215, 0.8766, 0.3641], ["P", 0.3704, 0.629, 0.3665], ["P", 0.6354, 0.3654, 0.3705], ["P", 0.8744, 0.1344, 0.368], ["P", 0.6297, 0.877, 0.3616], ["P", 0.8743, 0.6311, 0.3649], ["Ga", 0.0011, 0.2509, 0.3245], ["Ga", 0.2472, 0.9963, 0.3221], ["Ga", 0.997, 0.7515, 0.3235], ["Ga", 0.2545, 0.5024, 0.3231], ["Ga", 0.5035, 0.2508, 0.3256], ["Ga", 0.756, 0.0078, 0.3244], ["Ga", 0.4988, 0.75, 0.3237], ["Ga", 0.7482, 0.4987, 0.326], ["P", 0.125, 0.125, 0.2831], ["P", 0.375, 0.375, 0.2831], ["P", 0.125, 0.625, 0.2831], ["P", 0.375, 0.875, 0.2831], ["P", 0.625, 0.125, 0.2831], ["P", 0.875, 0.375, 0.2831], ["P", 0.625, 0.625, 0.2831], ["P", 0.875, 0.875, 0.2831], ["Ga", 0.0, 0.0, 0.2426], ["Ga", 0.25, 0.25, 0.2426], ["Ga", 0.0, 0.5, 0.2426], ["Ga", 0.25, 0.75, 0.2426], ["Ga", 0.5, 0.0, 0.2426], ["Ga", 0.75, 0.25, 0.2426], ["Ga", 0.5, 0.5, 0.2426], ["Ga", 0.75, 0.75, 0.2426], ["P", 0.125, 0.375, 0.2022], ["P", 0.375, 0.125, 0.2022], ["P", 0.125, 0.875, 0.2022], ["P", 0.375, 0.625, 0.2022], ["P", 0.625, 0.375, 0.2022], ["P", 0.875, 0.125, 0.2022], ["P", 0.625, 0.875, 0.2022], ["P", 0.875, 0.625, 0.2022], ["Ga", 0.0, 0.25, 0.1618], ["Ga", 0.25, 0.0, 0.1618], ["Ga", 0.0, 0.75, 0.1618], ["Ga", 0.25, 0.5, 0.1618], ["Ga", 0.5, 0.25, 0.1618], ["Ga", 0.75, 0.0, 0.1618], ["Ga", 0.5, 0.75, 0.1618], ["Ga", 0.75, 0.5, 0.1618], ["P", 0.125, 0.125, 0.1213], ["P", 0.375, 0.375, 0.1213], ["P", 0.125, 0.625, 0.1213], ["P", 0.375, 0.875, 0.1213], ["P", 0.625, 0.125, 0.1213], ["P", 0.875, 0.375, 0.1213], ["P", 0.625, 0.625, 0.1213], ["P", 0.875, 0.875, 0.1213], ["Ga", 0.9934, 0.0016, 0.0811], ["Ga", 0.2587, 0.2436, 0.0811], ["Ga", 0.007, 0.4956, 0.079], ["Ga", 0.2537, 0.7442, 0.0809], ["Ga", 0.4996, 0.997, 0.0802], ["Ga", 0.7542, 0.2495, 0.0817], ["Ga", 0.5019, 0.4997, 0.0816], ["Ga", 0.7511, 0.7521, 0.0793], ["P", 0.1492, 0.3746, 0.0407], ["P", 0.3759, 0.1145, 0.0373], ["P", 0.1179, 0.8696, 0.0429], ["P", 0.3814, 0.6234, 0.0405], ["P", 0.6316, 0.375, 0.0431], ["P", 0.8784, 0.1332, 0.0394], ["P", 0.622, 0.8767, 0.0384], ["P", 0.8742, 0.6218, 0.0374], ["Ga", 0.0328, 0.2437, 0.0022], ["Ga", 0.2153, 0.0089, 0.001], ["Ga", 0.0202, 0.7295, 0.0005], ["Ga", 0.3089, 0.4604, 0.9991], ["Ga", 0.5109, 0.2482, 0.003], ["Ga", 0.7394, 0.017, 0.0017], ["Ga", 0.5075, 0.7384, 0.9971], ["Ga", 0.7237, 0.5201, 0.9994], ["O", 0.0034, 0.3904, 0.6854], ["Si", 0.0811, 0.4404, 0.5478], ["Si", 0.4131, 0.1428, 0.4657], ["O", 0.5296, 0.0919, 0.4397], ["O", 0.5468, 0.3778, 0.5544], ["Si", 0.8762, 0.3639, 0.938], ["Ca", 0.9077, 0.3507, 0.623], ["Ca", 0.5192, 0.9356, 0.8771], ["O", 0.8587, 0.0136, 0.6966], ["O", 0.9137, 0.3968, 0.4313], ["O", 0.6755, 0.3643, 0.8228], ["O", 0.1586, 0.1592, 0.5447], ["O", 0.4257, 0.9931, 0.8145], ["Si", 0.4945, 0.7907, 0.5279], ["O", 0.4312, 0.3665, 0.9754], ["Si", 0.5709, 0.3129, 0.8554], ["O", 0.741, 0.2468, 0.6566], ["Ca", 0.1144, 0.0581, 0.9101], ["Si", 0.3513, 0.9056, 0.7816], ["O", 0.2067, 0.0104, 0.6824], ["O", 0.6234, 0.939, 0.6992], ["O", 0.4911, 0.4352, 0.7728], ["Ca", 0.766, 0.3709, 0.5236], ["O", 0.4326, 0.8145, 0.9552], ["Si", 0.5996, 0.5954, 0.4695], ["Si", 0.75, 0.7069, 0.7892], ["O", 0.7582, 0.4425, 0.9518], ["O", 0.197, 0.4741, 0.5204], ["O", 0.5708, 0.1741, 0.6011], ["Si", 0.807, 0.9338, 0.9145], ["O", 0.3486, 0.2551, 0.5811], ["O", 0.8536, 0.7482, 0.5778], ["Ca", 0.3428, 0.6358, 0.8442], ["O", 0.9352, 0.9622, 0.8957], ["O", 0.3806, 0.3382, 0.71], ["Si", 0.7121, 0.1538, 0.6196], ["O", 0.6966, 0.0441, 0.9045], ["O", 0.8917, 0.6835, 0.7985], ["O", 0.4707, 0.1775, 0.508], ["O", 0.7273, 0.0037, 0.6311], ["O", 0.1386, 0.5158, 0.892], ["Ca", 0.3994, 0.0388, 0.5569], ["Si", 0.7539, 0.9384, 0.6756], ["Si", 0.1477, 0.015, 0.7283], ["O", 0.4701, 0.414, 0.863], ["O", 0.0602, 0.6563, 0.9549], ["O", 0.8431, 0.9596, 0.5152], ["O", 0.5133, 0.7132, 0.8787], ["O", 0.204, 0.9, 0.9591], ["O", 0.1602, 0.1711, 0.6274], ["O", 0.1912, 0.5681, 0.8043], ["Si", 0.4913, 0.3024, 0.592], ["O", 0.8009, 0.5003, 0.5811], ["O", 0.1136, 0.6007, 0.4265], ["O", 0.4229, 0.8623, 0.4304], ["O", 0.44, 0.203, 0.7714], ["O", 0.5507, 0.1707, 0.8391], ["O", 0.9301, 0.4023, 0.8939], ["O", 0.1138, 0.1593, 0.4258], ["Si", 0.9992, 0.5132, 0.7143], ["O", 0.3114, 0.0315, 0.4718], ["Si", 0.1823, 0.0152, 0.6341], ["O", 0.7035, 0.3486, 0.7437], ["O", 0.8326, 0.2197, 0.9344], ["Ca", 0.5923, 0.5516, 0.5973], ["O", 0.6067, 0.6187, 0.9767], ["O", 0.5044, 0.6968, 0.5632], ["O", 0.7077, 0.5507, 0.4974], ["O", 0.6193, 0.0341, 0.7727], ["Si", 0.3099, 0.8462, 0.93], ["O", 0.2682, 0.004, 0.7575], ["O", 0.8008, 0.7916, 0.6697], ["O", 0.4925, 0.3935, 0.6287], ["O", 0.6783, 0.7658, 0.8272], ["O", 0.6389, 0.6294, 0.4231], ["Si", 0.8971, 0.6126, 0.5887], ["Si", 0.1355, 0.4399, 0.7922], ["Si", 0.0782, 0.3805, 0.8802], ["Si", 0.6415, 0.4264, 0.7786], ["O", 0.0589, 0.3866, 0.831], ["O", 0.7763, 0.8573, 0.4482], ["Ca", 0.0919, 0.7289, 0.7757], ["Si", 0.6039, 0.9066, 0.7458], ["O", 0.1177, 0.1231, 0.9772], ["Si", 0.1968, 0.2313, 0.5837], ["O", 0.7163, 0.5761, 0.8786], ["O", 0.9149, 0.6092, 0.6378], ["O", 0.0557, 0.942, 0.6252], ["O", 0.6284, 0.1488, 0.9712], ["Ca", 0.7535, 0.747, 0.5217], ["O", 0.1226, 0.3639, 0.5886], ["O", 0.2962, 0.9823, 0.6075], ["O", 0.9837, 0.3688, 0.9698], ["O", 0.5721, 0.916, 0.5336], ["O", 0.6741, 0.573, 0.6599], ["O", 0.5539, 0.7248, 0.4881], ["O", 0.0224, 0.4506, 0.7593], ["Ca", 0.3866, 0.3825, 0.5075], ["O", 0.2822, 0.7968, 0.8028], ["O", 0.3578, 0.8362, 0.5124], ["O", 0.9466, 0.7586, 0.4911], ["Ca", 0.8963, 0.9627, 0.5827], ["Si", 0.8993, 0.8894, 0.4759], ["O", 0.2111, 0.8015, 0.4548], ["Ca", 0.5497, 0.4976, 0.9227], ["O", 0.2473, 0.3528, 0.775], ["Ca", 0.0253, 0.8092, 0.6783], ["O", 0.723, 0.8177, 0.8995], ["O", 0.2473, 0.7238, 0.9067], ["Si", 0.6934, 0.1754, 0.9272], ["O", 0.4901, 0.4981, 0.4584], ["Ca", 0.8717, 0.2052, 0.7195], ["Ca", 0.6683, 0.0586, 0.4919], ["O", 0.3423, 0.263, 0.4478], ["Si", 0.6607, 0.7089, 0.8722], ["O", 0.0698, 0.8927, 0.7357], ["Ca", 0.1887, 0.2755, 0.6915], ["O", 0.6262, 0.2806, 0.9004], ["O", 0.0798, 0.147, 0.7302], ["O", 0.2802, 0.543, 0.9538], ["O", 0.0254, 0.573, 0.5655], ["O", 0.3321, 0.9505, 0.8975], ["Si", 0.5111, 0.1051, 0.7978], ["O", 0.8154, 0.1799, 0.586], ["O", 0.4659, 0.8573, 0.7534], ["Si", 0.387, 0.3357, 0.7573], ["O", 0.7822, 0.2199, 0.4706], ["Si", 0.8001, 0.6376, 0.6704], ["Si", 0.1753, 0.6081, 0.9286], ["Ca", 0.0216, 0.1881, 0.4886], ["O", 0.9893, 0.9843, 0.4545], ["O", 0.0902, 0.6278, 0.7105], ["Ca", 0.5864, 0.3845, 0.6863], ["O", 0.8601, 0.5783, 0.7105], ["O", 0.7079, 0.8017, 0.7542], ["O", 0.693, 0.5662, 0.7831], ["O", 0.9751, 0.363, 0.5264], ["Si", 0.3283, 0.8833, 0.4665], ["Ca", 0.8541, 0.5007, 0.8368], ["O", 0.1327, 0.2568, 0.8947], ["O", 0.8126, 0.9294, 0.963], ["Ca", 0.1149, 0.6534, 0.4916]]}, "structure_after_r2scan": {"lattice_angstrom": [[10.9, 0.0, 0.0], [0.0, 10.9, 0.0], [0.0, 0.0, 33.692]], "sites_fractional": [["Ga", 0.0243, 0.0318, 0.4038], ["Ga", 0.2441, 0.2346, 0.4012], ["Ga", 0.0105, 0.494, 0.4037], ["Ga", 0.2009, 0.7255, 0.4024], ["Ga", 0.4969, 0.985, 0.3984], ["Ga", 0.7938, 0.2811, 0.4202], ["Ga", 0.5056, 0.5161, 0.401], ["Ga", 0.7474, 0.7462, 0.403], ["P", 0.1366, 0.3765, 0.3622], ["P", 0.3726, 0.1157, 0.361], ["P", 0.1137, 0.8776, 0.3629], ["P", 0.3666, 0.6329, 0.3654], ["P", 0.6309, 0.3683, 0.3715], ["P", 0.8723, 0.1374, 0.368], ["P", 0.6355, 0.8762, 0.3616], ["P", 0.8778, 0.6216, 0.3652], ["Ga", 0.001, 0.2515, 0.3248], ["Ga", 0.2456, 0.9946, 0.3219], ["Ga", 0.9943, 0.7484, 0.3229], ["Ga", 0.2543, 0.5028, 0.3225], ["Ga", 0.5036, 0.2502, 0.3254], ["Ga", 0.758, 0.009, 0.324], ["Ga", 0.5002, 0.7518, 0.3237], ["Ga", 0.7473, 0.4965, 0.3257], ["P", 0.125, 0.125, 0.2831], ["P", 0.375, 0.375, 0.2831], ["P", 0.125, 0.625, 0.2831], ["P", 0.375, 0.875, 0.2831], ["P", 0.625, 0.125, 0.2831], ["P", 0.875, 0.375, 0.2831], ["P", 0.625, 0.625, 0.2831], ["P", 0.875, 0.875, 0.2831], ["Ga", 0.0, 0.0, 0.2426], ["Ga", 0.25, 0.25, 0.2426], ["Ga", 0.0, 0.5, 0.2426], ["Ga", 0.25, 0.75, 0.2426], ["Ga", 0.5, 0.0, 0.2426], ["Ga", 0.75, 0.25, 0.2426], ["Ga", 0.5, 0.5, 0.2426], ["Ga", 0.75, 0.75, 0.2426], ["P", 0.125, 0.375, 0.2022], ["P", 0.375, 0.125, 0.2022], ["P", 0.125, 0.875, 0.2022], ["P", 0.375, 0.625, 0.2022], ["P", 0.625, 0.375, 0.2022], ["P", 0.875, 0.125, 0.2022], ["P", 0.625, 0.875, 0.2022], ["P", 0.875, 0.625, 0.2022], ["Ga", 0.0, 0.25, 0.1618], ["Ga", 0.25, 0.0, 0.1618], ["Ga", 0.0, 0.75, 0.1618], ["Ga", 0.25, 0.5, 0.1618], ["Ga", 0.5, 0.25, 0.1618], ["Ga", 0.75, 0.0, 0.1618], ["Ga", 0.5, 0.75, 0.1618], ["Ga", 0.75, 0.5, 0.1618], ["P", 0.125, 0.125, 0.1213], ["P", 0.375, 0.375, 0.1213], ["P", 0.125, 0.625, 0.1213], ["P", 0.375, 0.875, 0.1213], ["P", 0.625, 0.125, 0.1213], ["P", 0.875, 0.375, 0.1213], ["P", 0.625, 0.625, 0.1213], ["P", 0.875, 0.875, 0.1213], ["Ga", 0.9928, 0.002, 0.0811], ["Ga", 0.2564, 0.2455, 0.0806], ["Ga", 0.0044, 0.4976, 0.0789], ["Ga", 0.252, 0.7459, 0.0812], ["Ga", 0.4977, 0.9981, 0.0801], ["Ga", 0.7528, 0.2506, 0.0817], ["Ga", 0.5004, 0.5007, 0.0816], ["Ga", 0.7495, 0.753, 0.0792], ["P", 0.1462, 0.378, 0.04], ["P", 0.3717, 0.1146, 0.0368], ["P", 0.1177, 0.8702, 0.0426], ["P", 0.3781, 0.6241, 0.0405], ["P", 0.6293, 0.376, 0.0429], ["P", 0.8759, 0.1332, 0.0392], ["P", 0.6192, 0.877, 0.0381], ["P", 0.869, 0.6213, 0.0368], ["Ga", 0.0269, 0.2468, 0.0024], ["Ga", 0.2095, 0.0116, 1.0], ["Ga", 0.0176, 0.7291, 0.0015], ["Ga", 0.3067, 0.4625, 0.9985], ["Ga", 0.5078, 0.2484, 0.0034], ["Ga", 0.7346, 0.0191, 0.0013], ["Ga", 0.5018, 0.7405, 0.9969], ["Ga", 0.7155, 0.5215, 0.9981], ["O", 0.9858, 0.3945, 0.6837], ["Si", 0.0672, 0.4504, 0.5478], ["Si", 0.4172, 0.1468, 0.4652], ["O", 0.5331, 0.0951, 0.4394], ["O", 0.5336, 0.3842, 0.5556], ["Si", 0.867, 0.3652, 0.9376], ["Ca", 0.8998, 0.3391, 0.6202], ["Ca", 0.5087, 0.9461, 0.8736], ["O", 0.829, 0.0314, 0.7005], ["O", 0.9267, 0.3798, 0.4325], ["O", 0.6587, 0.3648, 0.8226], ["O", 0.1589, 0.1793, 0.5394], ["O", 0.3988, 0.0008, 0.811], ["Si", 0.4898, 0.7899, 0.5267], ["O", 0.4271, 0.3653, 0.9755], ["Si", 0.5556, 0.3103, 0.8552], ["O", 0.7311, 0.2538, 0.6554], ["Ca", 0.0971, 0.0609, 0.9105], ["Si", 0.3299, 0.9111, 0.7776], ["O", 0.1822, 0.9877, 0.6741], ["O", 0.6031, 0.9355, 0.6985], ["O", 0.4761, 0.4406, 0.7723], ["Ca", 0.7486, 0.3593, 0.5268], ["O", 0.4194, 0.8181, 0.9568], ["Si", 0.5935, 0.5947, 0.4687], ["Si", 0.7333, 0.71, 0.7895], ["O", 0.7467, 0.4404, 0.951], ["O", 0.1848, 0.4836, 0.521], ["O", 0.5535, 0.1814, 0.6034], ["Si", 0.794, 0.9335, 0.9136], ["O", 0.336, 0.2619, 0.5828], ["O", 0.8196, 0.7366, 0.5763], ["Ca", 0.3171, 0.6575, 0.8428], ["O", 0.9219, 0.9587, 0.8938], ["O", 0.3642, 0.3476, 0.7093], ["Si", 0.6953, 0.1586, 0.6197], ["O", 0.6864, 0.0455, 0.9035], ["O", 0.875, 0.6859, 0.7985], ["O", 0.4715, 0.1888, 0.5072], ["O", 0.7109, 0.0098, 0.6324], ["O", 0.1338, 0.517, 0.8922], ["Ca", 0.3708, 0.0481, 0.5502], ["Si", 0.7375, 0.947, 0.6773], ["Si", 0.132, 0.0122, 0.7205], ["O", 0.4525, 0.4076, 0.8634], ["O", 0.0649, 0.649, 0.9579], ["O", 0.8225, 0.9462, 0.514], ["O", 0.4922, 0.7255, 0.8766], ["O", 0.1921, 0.9067, 0.9569], ["O", 0.1382, 0.1707, 0.623], ["O", 0.1721, 0.5781, 0.8023], ["Si", 0.4778, 0.3103, 0.5933], ["O", 0.7911, 0.4918, 0.5849], ["O", 0.116, 0.603, 0.4288], ["O", 0.4326, 0.8613, 0.4294], ["O", 0.4253, 0.2096, 0.7696], ["O", 0.5347, 0.1685, 0.8378], ["O", 0.9206, 0.4114, 0.8941], ["O", 0.1199, 0.1538, 0.4248], ["Si", 0.9851, 0.5156, 0.7131], ["O", 0.325, 0.0282, 0.475], ["Si", 0.1534, 0.0132, 0.6267], ["O", 0.6896, 0.355, 0.7436], ["O", 0.8258, 0.221, 0.9316], ["Ca", 0.5814, 0.5621, 0.5978], ["O", 0.5971, 0.6189, 0.9758], ["O", 0.4861, 0.697, 0.5623], ["O", 0.7009, 0.5297, 0.4928], ["O", 0.5985, 0.0331, 0.7718], ["Si", 0.3014, 0.8502, 0.9296], ["O", 0.2553, 0.0037, 0.7488], ["O", 0.7936, 0.8039, 0.6711], ["O", 0.4797, 0.4036, 0.6295], ["O", 0.663, 0.7712, 0.8272], ["O", 0.6322, 0.6285, 0.4223], ["Si", 0.8798, 0.6106, 0.5908], ["Si", 0.1203, 0.4472, 0.7914], ["Si", 0.067, 0.3855, 0.8797], ["Si", 0.6258, 0.4297, 0.7789], ["O", 0.0456, 0.3949, 0.8306], ["O", 0.7948, 0.8264, 0.4483], ["Ca", 0.0683, 0.7363, 0.7733], ["Si", 0.5853, 0.9051, 0.7451], ["O", 0.1116, 0.1272, 0.9769], ["Si", 0.185, 0.2396, 0.5813], ["O", 0.6911, 0.5789, 0.8783], ["O", 0.9041, 0.6247, 0.6389], ["O", 0.0241, 0.944, 0.619], ["O", 0.6257, 0.1516, 0.9711], ["Ca", 0.784, 0.7101, 0.5128], ["O", 0.111, 0.3712, 0.5883], ["O", 0.2631, 0.9797, 0.5985], ["O", 0.9731, 0.3694, 0.9698], ["O", 0.5375, 0.9283, 0.5322], ["O", 0.6624, 0.5871, 0.6606], ["O", 0.575, 0.7265, 0.4909], ["O", 0.0082, 0.4515, 0.7579], ["Ca", 0.3762, 0.3865, 0.5072], ["O", 0.2535, 0.8094, 0.7998], ["O", 0.3513, 0.8044, 0.5049], ["O", 0.9759, 0.7769, 0.495], ["Ca", 0.8574, 0.9487, 0.5809], ["Si", 0.9017, 0.8915, 0.4767], ["O", 0.205, 0.8237, 0.4482], ["Ca", 0.5258, 0.4945, 0.9232], ["O", 0.2332, 0.3597, 0.7754], ["Ca", 0.0297, 0.8008, 0.6723], ["O", 0.706, 0.8187, 0.8998], ["O", 0.2381, 0.7269, 0.9068], ["Si", 0.6857, 0.1764, 0.9264], ["O", 0.4731, 0.5109, 0.4585], ["Ca", 0.8599, 0.2196, 0.7182], ["Ca", 0.6603, 0.0609, 0.4943], ["O", 0.342, 0.263, 0.447], ["Si", 0.6395, 0.7135, 0.872], ["O", 0.0501, 0.894, 0.7304], ["Ca", 0.1769, 0.2892, 0.6867], ["O", 0.6142, 0.2781, 0.8996], ["O", 0.0738, 0.1485, 0.7209], ["O", 0.2878, 0.5427, 0.9513], ["O", 0.0093, 0.5795, 0.5672], ["O", 0.326, 0.9517, 0.8963], ["Si", 0.4914, 0.1084, 0.7958], ["O", 0.7922, 0.1796, 0.5836], ["O", 0.4483, 0.8534, 0.7533], ["Si", 0.3709, 0.3429, 0.7565], ["O", 0.7746, 0.2234, 0.4713], ["Si", 0.7886, 0.6502, 0.6716], ["Si", 0.1754, 0.6069, 0.9289], ["Ca", 0.0096, 0.2155, 0.4822], ["O", 0.9706, 0.0019, 0.455], ["O", 0.0812, 0.6254, 0.7084], ["Ca", 0.5755, 0.3965, 0.6864], ["O", 0.8485, 0.5857, 0.7111], ["O", 0.6903, 0.802, 0.754], ["O", 0.6766, 0.5692, 0.7842], ["O", 0.9601, 0.3721, 0.5274], ["Si", 0.3316, 0.8822, 0.4631], ["Ca", 0.8352, 0.5063, 0.8383], ["O", 0.1168, 0.2588, 0.8935], ["O", 0.8037, 0.9319, 0.9619], ["Ca", 0.1471, 0.676, 0.4936]]}, "definitions": "The barrier for holes is the channel's valence edge less the insulator's, and that for electrons is the insulator's conduction edge less the channel's. By our own rule, the glass's valence edge passes over one filled level for every 20 anions, which in oxides usually puts it 0.2 to 0.7 eV under the highest, and with nitrogen can put it further. Its conduction edge passes over up to as many empty levels that are spread over fewer than ten atoms.", "run_times": ["r²SCAN and HSE06 on the channel's crystal in our DFT code (8 atoms): 15 s on 16 vCPUs (AMD EPYC).", "melt, quench and vibrations of the glass with PET-MAD, 6 runs (117 atoms): 1,856 to 2,880 s each on 4 vCPUs (AMD EPYC).", "r²SCAN relaxation of the glass in our DFT code, 6 runs (117 atoms): 149 to 402 s each on 16 vCPUs (AMD EPYC).", "levels of the glass in our DFT code, once with HSE06 and twice with dielectric-dependent PBE0, 6 runs (117 atoms): 276 to 575 s each on 16 vCPUs (AMD EPYC).", "melt and quench of the insulator on the channel with PET-MAD, 10 runs (230 atoms): 533 to 1,181 s each on 16 vCPUs (AMD EPYC, Intel Xeon).", "r²SCAN relaxation of the stack in our DFT code, 10 runs (230 atoms): 179 to 466 s each on 16 vCPUs (Intel Xeon)."]}